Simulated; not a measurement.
{"material": "amorphous SiO₂/largely crystalline HfO₂ with an oxide layer of 50% B and 50% Pa, at 3.6×10¹⁴ cations/cm²", "family": "thinner and thicker dipole layers between amorphous silica and largely crystalline hafnia", "design": {"dopant": "Pa", "codopant": "B", "share": 50, "cations": 4}, "added_cations_1e14_per_cm2": {"B": 1.81, "Pa": 1.81}, "method": "Learned potentials made this structure. NEP89 quenched the two films, and PET-MAD relaxed them, and then, with every mass set to 25 u, melted the middle of the stack at 5000 K, held it at 3200 K for 4.5 ps, cooled it to 1400 K in 9 ps and then to 100 K, and relaxed it. r²SCAN at 500 eV (PAW, Γ point, dipole correction) then relaxed it for up to 12 steps, towards 0.12 eV/Å. Atoms tagged 0 stayed where the potentials put them, and those tagged 2 moved as one body. The undoped stacks' and crystalline oxides' values were calculated beforehand in the DFT code, with the same PAW files. A threshold shift is the vacuum step of a blank, which is the same stack with a layer of HfO₂, less this stack's. The blank's layer has as many cations as this one. What HSE06 adds to the blank is taken from a blank with eight. No cell was tested for whether bonds still join the silica to the hafnia.", "check_against_measurements": "At this dose the method failed its check. With La, Al and Y, mean shifts from the blank were 0.165 V off, where predicting no shift gives 0.166, though the three came out in the measured order. From the stack with no layer, which wasn't the check's zero, they were 0.05 V off. The measured values were interpolated or scaled from other doses, and the other elements and quantities are unchecked at this one. No measured shift was compared for B. No measured shift was compared for Pa.", "limits": "There is no silicon channel, gate metal or fixed charge, and the layer was put at the interface by hand. The potentials have no explicit long-range electrostatics. PET-MAD's energies favour large dipoles more than r²SCAN's do, so it probably exaggerates differences between layers. The slab's free faces can set its gap. The melt's height is fixed by an assumed volume for each oxide, which the added thickness mostly repeats.", "note": "This is one small glass. Its step scatters from glass to glass by 0.6 to 1.2 V, depending on the layer, so only the mean of many is a prediction. A state's shares are as the DFT code divides it among the atoms, and another division would give other shares.", "zero_of_the_shifts": "The blank only adds HfO₂ to HfO₂, which should shift nothing, yet its vacuum step lies 0.21 ± 0.05 V from that of the stack with no layer, for an unknown cause. So the zero of these shifts is unsure by about that much, and those from the blank were mostly more negative than the measured ones.", "threshold_shift_of_all_cells_V": {"mean": -0.231, "standard_error": 0.065, "cells": 126, "mean_from_the_stack_with_no_layer": -0.014}, "r2SCAN": {"vacuum_step_hafnia_less_silica_eV": -1.543, "slab_gap_eV": 3.055, "highest_filled_state_shares": {"O": 0.95, "Si": 0.0, "Hf": 0.05, "B": 0.0, "Pa": 0.0}, "lowest_empty_state_shares": {"O": 0.09, "Si": 0.0, "Hf": 0.01, "B": 0.0, "Pa": 0.9}, "threshold_shift_V": -0.072, "largest_force_left_eV_per_angstrom": 0.314, "dopants": {"B": {"effective_coordination_number": 2.97, "oxygen_bond_angstrom": 1.373, "share_of_its_oxygens_on_Si": 0.33, "share_of_its_oxygens_on_Hf": 0.5}, "Pa": {"effective_coordination_number": 5.31, "oxygen_bond_angstrom": 2.156, "share_of_its_oxygens_on_Si": 0.1, "share_of_its_oxygens_on_Hf": 0.7}}, "Si_O_Si_bridges": 44, "oxygens_on_one_Si": 8, "O_O_bonds": 0}, "structure_from_the_learned_potentials": {"cell_angstrom": [10.5, 10.5, 28.0], "elements": "O O Si O O O O Si O O O Si O O O Si O Si Si O O O O O O O Si O Si Si O O O Si O O Si O Si O Si O O O O Si O O Si O Si O O O O Si O O Si O O Si Si O O Si Si O Si Si O O O O Hf O O O O O O O O O Hf Hf O Hf Hf O O Hf O Hf O O O Hf O Hf Hf O O O O O O Hf Hf O O O Hf Hf O O Hf O Hf O O Hf O O O Hf O O O O Hf Hf O Hf O O O Hf O O O O Hf Hf B O O Pa B O O O O O Pa O", "tags": "100010011000011001001011001001101010111110011001111100111000010011110011221211122212221211122112112121212221221112121211222212211112221121112121111111111111", "positions_angstrom": [[6.318, 8.706, 9.923], [10.329, 9.98, 5.525], [3.38, 1.358, 6.228], [6.757, 5.049, 8.422], [0.756, 9.192, 9.976], [6.169, 8.656, 5.725], [4.841, 9.188, 7.907], [3.766, 8.243, 11.977], [3.933, 6.662, 12.174], [3.032, 5.545, 5.3], [8.821, 7.913, 5.601], [7.364, 7.682, 6.268], [7.902, 3.769, 6.453], [8.474, 7.444, 10.391], [2.76, 2.514, 10.319], [0.332, 0.782, 6.344], [10.494, 8.426, 7.633], [3.972, 2.202, 9.27], [10.331, 9.633, 8.723], [9.469, 2.91, 8.449], [9.425, 4.467, 10.872], [4.723, 3.605, 9.049], [4.783, 6.584, 8.972], [5.035, 1.278, 10.099], [10.488, 4.592, 6.745], [1.016, 7.548, 5.334], [10.196, 3.512, 9.788], [3.54, 8.05, 5.962], [9.413, 3.357, 6.889], [6.343, 9.121, 13.673], [1.611, 1.608, 16.628], [0.295, 0.471, 7.947], [0.048, 2.177, 10.614], [10.304, 8.426, 6.003], [5.662, 5.094, 10.949], [1.853, 0.997, 5.908], [0.874, 9.136, 11.601], [7.461, 8.597, 12.607], [2.983, 2.701, 11.941], [4.165, 1.632, 12.303], [0.305, 1.605, 12.118], [9.912, 2.078, 6.021], [6.963, 6.157, 5.965], [8.402, 3.862, 13.257], [0.868, 4.514, 9.21], [3.625, 4.202, 6.066], [1.872, 6.428, 7.466], [2.189, 8.477, 12.283], [7.781, 8.441, 9.321], [3.862, 8.627, 10.391], [5.42, 5.074, 9.352], [0.954, 0.149, 12.072], [3.558, 1.579, 7.835], [3.666, 2.724, 5.377], [6.723, 3.054, 15.0], [4.921, 8.227, 9.242], [4.866, 8.995, 12.929], [4.324, 0.111, 5.761], [2.386, 6.914, 5.982], [5.187, 4.408, 6.434], [7.48, 7.823, 7.868], [8.632, 7.703, 11.99], [4.714, 9.126, 6.306], [2.556, 3.998, 7.29], [10.102, 8.333, 12.199], [9.384, 4.861, 12.442], [4.738, 5.281, 12.292], [1.561, 2.509, 12.7], [6.7, 4.818, 6.811], [1.29, 4.928, 7.701], [8.516, 6.248, 12.724], [8.764, 9.728, 9.165], [6.344, 5.684, 22.636], [1.094, 8.438, 20.875], [2.852, 3.147, 17.395], [1.086, 5.711, 20.684], [10.352, 0.301, 15.601], [9.358, 5.135, 15.636], [8.027, 2.532, 17.248], [4.598, 8.44, 20.863], [4.597, 0.465, 20.678], [6.345, 0.434, 22.631], [7.959, 10.006, 17.021], [2.842, 5.686, 22.63], [9.847, 9.558, 21.173], [8.093, 1.721, 22.268], [6.758, 0.123, 14.1], [8.093, 6.97, 22.265], [1.188, 0.567, 18.575], [4.525, 2.067, 17.011], [2.786, 4.47, 19.035], [4.594, 1.723, 22.262], [4.593, 3.189, 20.873], [4.631, 0.68, 18.589], [6.261, 9.725, 18.949], [9.844, 8.123, 22.7], [2.819, 1.802, 18.901], [7.576, 1.855, 13.531], [6.342, 8.126, 22.687], [4.538, 5.708, 18.55], [4.594, 6.975, 22.257], [10.103, 7.85, 14.9], [6.342, 2.875, 22.697], [6.33, 1.774, 18.769], [1.09, 3.186, 20.872], [9.841, 5.681, 22.636], [8.1, 8.435, 20.875], [8.18, 0.882, 18.57], [9.84, 4.305, 21.165], [9.841, 2.873, 22.693], [2.751, 6.977, 18.668], [9.99, 4.546, 18.942], [7.271, 4.967, 14.673], [2.841, 4.306, 21.165], [9.876, 9.842, 18.908], [2.848, 8.125, 22.686], [3.089, 8.406, 17.348], [9.848, 0.433, 22.644], [9.642, 3.653, 17.127], [10.088, 1.844, 18.39], [2.842, 2.874, 22.692], [2.847, 9.558, 21.161], [8.1, 0.459, 20.687], [4.595, 5.71, 20.68], [1.426, 9.543, 17.165], [1.092, 1.722, 22.264], [2.849, 0.434, 22.629], [4.529, 9.883, 16.87], [10.321, 2.654, 15.523], [6.428, 8.254, 15.066], [6.15, 3.35, 17.21], [6.344, 4.306, 21.167], [8.091, 3.182, 20.873], [1.091, 6.972, 22.264], [6.877, 5.14, 16.558], [2.327, 7.228, 15.795], [8.092, 5.709, 20.683], [1.075, 5.774, 18.615], [6.045, 4.452, 18.984], [2.983, 9.74, 19.04], [1.09, 0.463, 20.683], [0.053, 7.045, 17.43], [6.351, 9.558, 21.162], [6.214, 8.891, 16.969], [5.261, 1.538, 11.446], [3.564, 4.157, 12.352], [5.688, 5.334, 13.572], [0.733, 6.058, 15.106], [0.446, 1.513, 15.848], [9.432, 1.486, 12.924], [6.501, 1.807, 11.899], [0.308, 5.154, 13.168], [5.056, 7.408, 17.604], [4.256, 4.556, 16.94], [9.943, 8.979, 16.62], [1.26, 4.555, 16.895]]}, "structure_after_r2SCAN": {"cell_angstrom": [10.5, 10.5, 28.0], "elements": "O O Si O O O O Si O O O Si O O O Si O Si Si O O O O O O O Si O Si Si O O O Si O O Si O Si O Si O O O O Si O O Si O Si O O O O Si O O Si O O Si Si O O Si Si O Si Si O O O O Hf O O O O O O O O O Hf Hf O Hf Hf O O Hf O Hf O O O Hf O Hf Hf O O O O O O Hf Hf O O O Hf Hf O O Hf O Hf O O Hf O O O Hf O O O O Hf Hf O Hf O O O Hf O O O O Hf Hf B O O Pa B O O O O O Pa O", "tags": "100010011000011001001011001001101010111110011001111100111000010011110011221211122212221211122112112121212221221112121211222212211112221121112121111111111111", "positions_angstrom": [[6.318, 8.681, 9.934], [10.329, 9.98, 5.525], [3.38, 1.358, 6.228], [6.757, 5.049, 8.422], [0.783, 9.208, 9.96], [6.169, 8.656, 5.725], [4.841, 9.188, 7.907], [3.712, 8.226, 11.871], [3.666, 6.622, 11.92], [3.032, 5.545, 5.3], [8.821, 7.913, 5.601], [7.364, 7.682, 6.268], [7.902, 3.769, 6.453], [8.468, 7.384, 10.328], [2.794, 2.394, 10.291], [0.332, 0.782, 6.344], [10.494, 8.426, 7.633], [4.025, 2.171, 9.254], [10.331, 9.633, 8.723], [9.469, 2.91, 8.449], [9.197, 4.332, 10.752], [4.723, 3.605, 9.049], [4.784, 6.586, 8.945], [5.12, 1.252, 10.035], [10.488, 4.592, 6.745], [1.016, 7.548, 5.334], [10.189, 3.5, 9.765], [3.54, 8.05, 5.962], [9.413, 3.357, 6.889], [6.339, 8.942, 13.613], [0.674, 1.52, 16.372], [0.295, 0.471, 7.947], [0.156, 2.213, 10.603], [10.304, 8.426, 6.003], [5.602, 5.118, 10.95], [1.853, 0.997, 5.908], [0.822, 9.091, 11.578], [7.546, 8.502, 12.607], [3.027, 2.57, 11.898], [4.271, 1.583, 12.258], [0.268, 1.618, 12.109], [9.912, 2.078, 6.021], [6.963, 6.157, 5.965], [7.838, 3.802, 13.047], [0.84, 4.544, 9.22], [3.625, 4.202, 6.066], [1.872, 6.428, 7.466], [2.22, 8.677, 12.276], [7.778, 8.436, 9.316], [3.841, 8.667, 10.319], [5.412, 5.076, 9.337], [0.525, 0.043, 12.142], [3.558, 1.579, 7.835], [3.666, 2.724, 5.377], [6.197, 2.879, 14.771], [4.929, 8.223, 9.22], [4.897, 8.8, 12.833], [4.324, 0.111, 5.761], [2.386, 6.914, 5.982], [5.187, 4.408, 6.434], [7.48, 7.823, 7.868], [8.658, 7.568, 11.926], [4.714, 9.126, 6.306], [2.556, 3.998, 7.29], [10.201, 8.032, 12.106], [9.053, 4.619, 12.324], [4.534, 5.306, 12.177], [1.661, 2.266, 12.711], [6.7, 4.818, 6.811], [1.29, 4.928, 7.701], [8.451, 6.12, 12.616], [8.77, 9.72, 9.193], [5.571, 5.367, 22.379], [0.321, 8.121, 20.618], [2.098, 2.885, 17.076], [0.313, 5.393, 20.427], [9.417, 0.157, 15.468], [8.764, 5.108, 15.303], [7.28, 2.172, 17.093], [3.825, 8.123, 20.607], [3.824, 0.148, 20.422], [5.572, 0.117, 22.374], [7.21, 9.734, 16.938], [2.069, 5.368, 22.373], [9.074, 9.241, 20.916], [7.32, 1.404, 22.011], [6.68, -0.059, 14.087], [7.32, 6.653, 22.009], [0.38, 0.346, 18.323], [3.759, 1.755, 16.734], [2.037, 4.173, 18.748], [3.821, 1.406, 22.005], [3.82, 2.871, 20.616], [3.827, 0.374, 18.329], [5.41, 9.372, 18.724], [9.071, 7.806, 22.443], [2.042, 1.536, 18.585], [7.512, 1.706, 13.605], [5.569, 7.808, 22.43], [3.772, 5.423, 18.298], [3.821, 6.658, 22.0], [9.581, 7.745, 14.702], [5.569, 2.558, 22.44], [5.529, 1.45, 18.538], [0.317, 2.869, 20.616], [9.068, 5.364, 22.379], [7.327, 8.118, 20.618], [7.478, 0.621, 18.394], [9.066, 3.988, 20.909], [9.068, 2.556, 22.436], [2.034, 6.702, 18.386], [9.217, 4.346, 18.69], [6.807, 4.75, 14.537], [2.068, 3.989, 20.909], [9.145, 9.534, 18.645], [2.074, 7.807, 22.43], [2.302, 8.174, 17.074], [9.074, 0.115, 22.388], [8.594, 3.661, 16.91], [9.303, 1.583, 18.32], [2.068, 2.557, 22.436], [2.074, 9.24, 20.905], [7.327, 0.142, 20.431], [3.822, 5.393, 20.423], [0.647, 9.344, 16.855], [0.319, 1.404, 22.008], [2.076, 0.116, 22.372], [3.785, 9.567, 16.591], [9.227, 2.479, 15.361], [6.321, 8.041, 15.007], [5.422, 2.974, 17.048], [5.571, 3.989, 20.91], [7.318, 2.864, 20.616], [0.318, 6.655, 22.007], [6.755, 4.599, 16.583], [1.798, 7.002, 15.487], [7.318, 5.392, 20.427], [0.362, 5.494, 18.356], [5.281, 4.146, 18.729], [2.204, 9.461, 18.779], [0.316, 0.146, 20.427], [-0.54, 6.822, 17.14], [5.578, 9.24, 20.905], [5.477, 8.605, 16.8], [5.358, 1.426, 11.391], [3.491, 4.08, 12.257], [5.331, 5.511, 13.545], [0.156, 5.899, 14.886], [-0.533, 1.393, 15.682], [9.388, 1.766, 12.888], [6.607, 1.521, 11.873], [-0.025, 4.65, 13.111], [4.368, 7.057, 17.3], [3.618, 4.264, 16.672], [9.127, 8.747, 16.391], [0.557, 4.372, 16.6]]}, "run_times": ["melt and quench of 2 cells with the learned potential PET-MAD, 64 runs (156 atoms): 2,902 to 4,770 s each on 4 vCPUs (AMD EPYC).", "r²SCAN relaxation, 127 runs (156 atoms): 248 to 3,036 s each on 16 vCPUs (AMD EPYC, Intel Xeon).", "HSE06 single point, 4 runs (156 atoms): 382 to 562 s each on 16 vCPUs (AMD EPYC)."]}